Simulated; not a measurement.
{"material": "amorphous SiO₂/largely crystalline HfO₂ with an oxide layer of 50% Al and 50% Po", "family": "dipole layers between amorphous silica and largely crystalline hafnia", "design": {"dopant": "Al", "codopant": "Po", "share": 50}, "added_cations_1e14_per_cm2": {"Al": 3.63, "Po": 3.63}, "method": "Learned potentials made this structure. NEP89 quenched the two films, and PET-MAD relaxed them, and then, with every mass set to 25 u, melted the middle of the stack at 5000 K, held it at 3200 K for 4.5 ps, cooled it to 1400 K in 9 ps and then to 100 K, and relaxed it. r²SCAN at 500 eV (PAW, Γ point, dipole correction) then relaxed it for up to 12 steps, towards 0.12 eV/Å. Atoms tagged 0 stayed where the potentials put them, and those tagged 2 moved as one body. The undoped stacks' and crystalline oxides' values were calculated beforehand in the DFT code, with the same PAW files. A threshold shift is the vacuum step of a blank, which is the same stack with a layer of HfO₂, less this stack's.", "check_against_measurements": "This method missed its check: for six elements, differences between mean shifts were 0.32 V off, where 0.25 was allowed and predicting no change gives 0.44. That supports a large change's direction, and not its size. The other quantities are unchecked. Measured with Al alone, in other stacks: +40 mV for each 10¹⁴/cm² (Suarez-Segovia et al., IEEE Electron Device Letters), and +0.12 V for 0.56 nm of its oxide (Zheng et al., IEEE Transactions on Electron Devices, 2022). No measured shift was compared for Po.", "limits": "There is no silicon channel, gate metal or fixed charge, and the layer was put at the interface by hand. The potentials have no explicit long-range electrostatics. PET-MAD's energies favour large dipoles more than r²SCAN's do, so it probably exaggerates differences between layers. The slab's free faces can set its gap. The melt's height is fixed by an assumed volume for each oxide, which the added thickness mostly repeats.", "note": "This is one small glass. Its step scatters from glass to glass by 0.6 to 1.2 V, depending on the layer, so only the mean of many is a prediction. A state's shares are as the DFT code divides it among the atoms, and another division would give other shares.", "zero_of_the_shifts": "The blank only adds HfO₂ to HfO₂, which should shift nothing, yet its vacuum step lies 0.26 ± 0.05 V from that of the stack with no layer, for an unknown cause. So the zero of these shifts is unsure by about that much, and those from the blank were mostly more negative than the measured ones.", "threshold_shift_of_all_cells_V": {"mean": -0.625, "standard_error": 0.078, "cells": 123, "mean_from_the_stack_with_no_layer": -0.358}, "r2SCAN": {"vacuum_step_hafnia_less_silica_eV": -0.726, "slab_gap_eV": 2.485, "highest_filled_state_shares": {"O": 0.95, "Si": 0.01, "Hf": 0.03, "Al": 0.01, "Po": 0.01}, "lowest_empty_state_shares": {"O": 0.47, "Si": 0.03, "Hf": 0.01, "Al": 0.01, "Po": 0.48}, "threshold_shift_V": -0.644, "largest_force_left_eV_per_angstrom": 0.096, "dopants": {"Al": {"effective_coordination_number": 4.13, "oxygen_bond_angstrom": 1.794, "share_of_its_oxygens_on_Si": 0.19, "share_of_its_oxygens_on_Hf": 0.75}, "Po": {"effective_coordination_number": 3.98, "oxygen_bond_angstrom": 2.112, "share_of_its_oxygens_on_Si": 0.27, "share_of_its_oxygens_on_Hf": 0.53}}, "Si_O_Si_bridges": 41, "oxygens_on_one_Si": 15, "O_O_bonds": 0}, "structure_from_the_learned_potentials": {"cell_angstrom": [10.5, 10.5, 29.0], "elements": "O O Si O O O O Si Si O O Si O O O Si O O Si Si Si O O Si O O O Si O O Si Si O O O O O Si Si O O O Si Si O O Si O O Si O O O O O O O O O Si O Si Si O O O O Si Si O O Si Hf O O O Hf Hf O O O Hf O Hf O Hf Hf O O Hf Hf O O O O Hf O O O O Hf Hf O Hf Hf O O O O O O O O O Hf Hf Hf Hf O O O O O Hf O O Hf O O O O Hf O O O Hf Hf O O O Hf O O O O Al Al O O Al O O Po O Po Po Po O O O O O Al O O O", "tags": "1000101110101100011011011111001100111011010100010001010111100101000010001122121211112122222221222112121221121122111212221221111111121222112212211111111111111111111111", "positions_angstrom": [[1.749, 2.05, 16.83], [0.514, 7.755, 8.133], [7.578, 5.099, 6.172], [5.448, 2.96, 7.526], [1.778, 0.626, 10.701], [6.96, 9.418, 5.955], [10.4, 9.095, 10.91], [9.763, 2.267, 13.153], [2.999, 0.294, 9.667], [1.35, 4.02, 5.587], [8.201, 4.173, 18.108], [0.034, 3.964, 6.572], [3.006, 3.566, 18.213], [5.704, 8.4, 11.572], [3.249, 5.728, 5.818], [6.077, 6.374, 8.426], [7.47, 6.648, 5.598], [10.05, 6.474, 10.052], [1.807, 2.167, 18.477], [3.808, 7.034, 6.582], [6.929, 2.439, 11.803], [8.101, 2.405, 12.929], [5.039, 7.69, 5.753], [6.713, 9.053, 14.699], [7.715, 8.74, 15.988], [7.459, 2.021, 10.308], [7.481, 9.327, 13.267], [5.377, 4.825, 10.752], [6.71, 7.757, 7.859], [0.316, 5.029, 7.763], [7.844, 0.661, 9.462], [4.194, 8.954, 11.638], [4.504, 6.445, 7.956], [2.979, 3.756, 7.659], [5.626, 5.201, 15.281], [4.185, 10.117, 10.51], [10.333, 7.154, 12.745], [4.164, 3.02, 8.483], [9.813, 7.572, 11.26], [1.136, 9.841, 16.019], [4.05, 3.232, 5.335], [2.038, 6.073, 9.573], [5.555, 2.891, 5.92], [0.557, 10.437, 11.61], [9.461, 0.794, 8.766], [3.743, 1.508, 8.891], [9.966, 0.881, 7.236], [7.657, 10.019, 10.596], [0.534, 10.145, 6.924], [2.902, 4.169, 6.067], [2.411, 9.718, 8.663], [6.191, 5.975, 9.964], [6.595, 4.036, 5.407], [6.395, 4.012, 11.732], [0.008, 2.388, 6.96], [1.112, 9.935, 13.018], [8.198, 7.645, 11.367], [4.162, 5.579, 11.443], [1.786, 5.44, 12.109], [0.559, 6.25, 8.774], [9.084, 4.483, 6.006], [7.244, 8.894, 11.712], [1.488, 8.949, 7.577], [4.633, 3.729, 9.831], [8.576, 0.774, 6.426], [6.12, 1.372, 5.744], [6.996, 5.216, 7.707], [7.029, 0.372, 6.681], [2.716, 6.243, 11.076], [2.605, 8.134, 6.691], [6.599, 0.377, 8.305], [6.583, 7.89, 6.234], [2.245, 9.104, 14.4], [5.463, 9.044, 19.739], [6.505, 5.579, 23.657], [1.586, 0.331, 21.851], [4.419, 4.0, 19.543], [2.697, 9.078, 22.133], [3.889, 3.351, 14.074], [9.363, 3.829, 21.653], [7.601, 3.195, 15.62], [1.779, 5.259, 17.84], [8.271, 0.044, 17.999], [9.518, 3.98, 19.583], [4.063, 2.081, 23.621], [1.512, 9.188, 18.114], [0.111, 0.327, 23.238], [4.116, 0.331, 21.657], [9.312, 2.08, 23.612], [2.7, 2.08, 22.142], [7.947, 5.578, 22.129], [9.31, 5.583, 23.608], [6.507, 9.074, 23.658], [5.655, 0.159, 17.812], [1.254, 2.079, 23.665], [5.362, 0.325, 23.242], [4.114, 3.828, 21.658], [0.217, 8.987, 19.688], [2.447, 7.136, 14.488], [6.832, 3.826, 21.85], [4.117, 7.384, 19.436], [5.36, 7.326, 23.235], [5.801, 4.296, 17.904], [5.361, 3.827, 23.243], [7.949, 2.078, 22.135], [8.208, 5.632, 20.083], [3.004, 5.592, 19.963], [1.583, 3.829, 21.852], [5.527, 5.823, 19.688], [8.139, 8.996, 19.969], [9.361, 7.327, 21.646], [6.833, 0.327, 21.848], [0.7, 3.339, 18.827], [0.177, 5.751, 19.213], [4.377, 0.375, 16.251], [0.108, 3.828, 23.241], [6.87, 9.074, 18.25], [2.697, 5.58, 22.135], [1.253, 5.581, 23.659], [9.365, 0.332, 21.65], [3.148, 0.043, 17.897], [4.111, 7.326, 21.651], [6.506, 2.075, 23.662], [4.342, 0.311, 19.524], [0.755, 0.748, 18.705], [7.841, 7.05, 18.037], [9.468, 0.252, 19.516], [2.767, 1.845, 19.905], [8.638, 2.105, 19.968], [2.833, 0.862, 14.743], [5.913, 10.401, 15.094], [0.108, 7.328, 23.233], [2.905, 9.091, 19.961], [1.58, 7.329, 21.841], [4.063, 9.076, 23.608], [7.947, 9.077, 22.127], [4.358, 7.065, 15.867], [4.957, 2.383, 16.352], [6.831, 7.328, 21.84], [1.255, 9.075, 23.658], [9.528, 7.358, 19.444], [9.312, 9.079, 23.603], [4.061, 5.581, 23.613], [10.237, 3.819, 13.069], [10.346, 1.628, 14.514], [4.381, 3.944, 15.71], [7.002, 5.526, 18.687], [3.479, 5.287, 16.417], [3.036, 7.839, 11.336], [1.094, 1.09, 15.58], [2.509, 7.345, 17.977], [8.702, 6.122, 15.365], [3.664, 1.698, 12.96], [5.244, 7.591, 17.603], [7.455, 4.8, 14.455], [0.773, 5.635, 13.897], [6.829, 2.536, 17.535], [0.784, 5.183, 16.24], [10.18, 7.94, 17.482], [3.816, 9.721, 13.025], [3.705, 8.994, 15.813], [5.667, 1.551, 12.344], [8.802, 7.441, 16.506], [5.393, 2.162, 19.481], [10.12, 1.241, 11.903], [5.775, 7.733, 14.59]]}, "structure_after_r2SCAN": {"cell_angstrom": [10.5, 10.5, 29.0], "elements": "O O Si O O O O Si Si O O Si O O O Si O O Si Si Si O O Si O O O Si O O Si Si O O O O O Si Si O O O Si Si O O Si O O Si O O O O O O O O O Si O Si Si O O O O Si Si O O Si Hf O O O Hf Hf O O O Hf O Hf O Hf Hf O O Hf Hf O O O O Hf O O O O Hf Hf O Hf Hf O O O O O O O O O Hf Hf Hf Hf O O O O O Hf O O Hf O O O O Hf O O O Hf Hf O O O Hf O O O O Al Al O O Al O O Po O Po Po Po O O O O O Al O O O", "tags": "1000101110101100011011011111001100111011010100010001010111100101000010001122121211112122222221222112121221121122111212221221111111121222112212211111111111111111111111", "positions_angstrom": [[1.86, 2.118, 16.537], [0.514, 7.755, 8.133], [7.578, 5.099, 6.172], [5.448, 2.96, 7.526], [1.798, 0.704, 10.638], [6.96, 9.418, 5.955], [10.381, 9.217, 10.798], [9.661, 2.338, 13.052], [3.014, 0.293, 9.636], [1.35, 4.02, 5.587], [8.266, 4.202, 17.826], [0.034, 3.964, 6.572], [3.092, 3.626, 17.942], [5.733, 8.361, 11.464], [3.249, 5.728, 5.818], [6.077, 6.374, 8.426], [7.47, 6.648, 5.598], [10.096, 6.512, 10.067], [1.889, 2.224, 18.182], [3.808, 7.034, 6.582], [6.869, 2.393, 11.723], [8.005, 2.276, 12.854], [5.039, 7.69, 5.753], [6.749, 9.118, 14.5], [7.754, 8.81, 15.775], [7.43, 2.028, 10.233], [7.553, 9.391, 13.104], [5.36, 4.825, 10.747], [6.71, 7.757, 7.859], [0.316, 5.029, 7.763], [7.851, 0.669, 9.422], [4.216, 8.909, 11.528], [4.504, 6.445, 7.956], [2.979, 3.756, 7.659], [5.692, 5.254, 14.931], [4.213, 10.076, 10.409], [10.483, 7.378, 12.68], [4.164, 3.02, 8.483], [9.866, 7.679, 11.214], [1.18, 9.904, 15.786], [4.05, 3.232, 5.335], [2.053, 6.044, 9.517], [5.555, 2.891, 5.92], [0.524, 10.562, 11.507], [9.461, 0.794, 8.766], [3.743, 1.508, 8.891], [9.966, 0.881, 7.236], [7.677, 10.005, 10.512], [0.534, 10.145, 6.924], [2.902, 4.169, 6.067], [2.411, 9.718, 8.663], [6.19, 5.962, 9.959], [6.595, 4.036, 5.407], [6.378, 3.983, 11.699], [0.008, 2.388, 6.96], [1.087, 10.099, 12.917], [8.243, 7.635, 11.31], [4.156, 5.575, 11.449], [1.746, 5.388, 12.033], [0.559, 6.25, 8.774], [9.084, 4.483, 6.006], [7.265, 8.876, 11.6], [1.488, 8.949, 7.577], [4.607, 3.729, 9.836], [8.576, 0.774, 6.426], [6.12, 1.372, 5.744], [6.996, 5.216, 7.707], [7.029, 0.372, 6.681], [2.699, 6.201, 11.035], [2.605, 8.134, 6.691], [6.599, 0.377, 8.305], [6.583, 7.89, 6.234], [2.253, 9.115, 14.181], [5.544, 9.113, 19.443], [6.58, 5.643, 23.343], [1.661, 0.395, 21.537], [4.524, 4.065, 19.248], [2.772, 9.142, 21.819], [3.852, 3.422, 13.803], [9.438, 3.894, 21.339], [7.694, 3.337, 15.372], [1.876, 5.314, 17.604], [8.329, 0.155, 17.698], [9.598, 4.04, 19.282], [4.138, 2.145, 23.308], [1.592, 9.237, 17.855], [0.185, 0.392, 22.924], [4.191, 0.396, 21.343], [9.386, 2.145, 23.299], [2.775, 2.145, 21.828], [8.022, 5.642, 21.816], [9.385, 5.648, 23.295], [6.581, 9.138, 23.344], [5.724, 0.232, 17.517], [1.329, 2.143, 23.351], [5.436, 0.39, 22.928], [4.188, 3.892, 21.344], [0.29, 9.049, 19.396], [2.412, 7.143, 14.306], [6.907, 3.891, 21.536], [4.213, 7.45, 19.149], [5.435, 7.39, 22.922], [5.874, 4.352, 17.601], [5.436, 3.891, 22.929], [8.024, 2.142, 21.821], [8.293, 5.696, 19.77], [3.086, 5.653, 19.63], [1.658, 3.893, 21.538], [5.623, 5.883, 19.402], [8.219, 9.062, 19.643], [9.435, 7.392, 21.332], [6.908, 0.392, 21.534], [0.78, 3.406, 18.508], [0.264, 5.815, 18.928], [4.414, 0.453, 15.981], [0.183, 3.893, 22.927], [6.954, 9.156, 17.95], [2.772, 5.645, 21.822], [1.328, 5.646, 23.345], [9.44, 0.397, 21.337], [3.217, 0.112, 17.626], [4.186, 7.39, 21.338], [6.58, 2.139, 23.348], [4.428, 0.377, 19.236], [0.823, 0.819, 18.401], [7.914, 7.088, 17.735], [9.54, 0.321, 19.214], [2.838, 1.893, 19.6], [8.711, 2.171, 19.647], [2.878, 0.918, 14.498], [5.947, 10.468, 14.84], [0.183, 7.392, 22.919], [2.981, 9.145, 19.65], [1.655, 7.393, 21.527], [4.138, 9.141, 23.294], [8.022, 9.142, 21.814], [4.408, 7.111, 15.619], [5.033, 2.448, 16.026], [6.906, 7.392, 21.526], [1.33, 9.14, 23.344], [9.596, 7.413, 19.151], [9.387, 9.144, 23.289], [4.136, 5.646, 23.299], [9.9, 3.952, 13.073], [10.342, 1.709, 14.366], [4.456, 4.017, 15.413], [7.083, 5.564, 18.383], [3.536, 5.331, 16.145], [3.045, 7.803, 11.242], [1.13, 1.134, 15.351], [2.603, 7.394, 17.682], [8.807, 6.24, 15.025], [3.614, 1.767, 12.751], [5.324, 7.643, 17.317], [7.556, 4.875, 14.158], [0.739, 5.724, 13.843], [6.896, 2.585, 17.228], [0.824, 5.272, 15.995], [10.251, 7.997, 17.188], [3.805, 9.7, 12.873], [3.729, 9.043, 15.561], [5.575, 1.52, 12.192], [8.864, 7.503, 16.234], [5.492, 2.23, 19.16], [10.118, 1.399, 11.756], [5.826, 7.797, 14.356]]}, "run_times": ["melt and quench of 2 cells with the learned potential PET-MAD, 64 runs (166 atoms): 2,505 to 5,119 s each on 4 vCPUs (AMD EPYC, Intel Xeon).", "r²SCAN relaxation, 127 runs (166 atoms): 404 to 3,787 s each on 16 vCPUs (AMD EPYC, Intel Xeon).", "HSE06 single point, 4 runs (166 atoms): 652 to 1,815 s each on 16 vCPUs (AMD EPYC, Intel Xeon)."]}